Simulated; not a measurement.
{"material": "amorphous SiO₂/largely crystalline HfO₂ with an oxide layer of C, at 3.6×10¹⁴ cations/cm²", "family": "thinner and thicker dipole layers between amorphous silica and largely crystalline hafnia", "design": {"dopant": "C", "codopant": null, "share": 50, "cations": 4}, "added_cations_1e14_per_cm2": {"C": 3.63}, "method": "Learned potentials made this structure. NEP89 quenched the two films, and PET-MAD relaxed them, and then, with every mass set to 25 u, melted the middle of the stack at 5000 K, held it at 3200 K for 4.5 ps, cooled it to 1400 K in 9 ps and then to 100 K, and relaxed it. r²SCAN at 500 eV (PAW, Γ point, dipole correction) then relaxed it for up to 12 steps, towards 0.12 eV/Å. Atoms tagged 0 stayed where the potentials put them, and those tagged 2 moved as one body. The undoped stacks' and crystalline oxides' values were calculated beforehand in the DFT code, with the same PAW files. A threshold shift is the vacuum step of a blank, which is the same stack with a layer of HfO₂, less this stack's. In trials with C alone, at eight cations a cell, no chain of bonds joined the silica to the hafnia in 12 of 16 cells. The shift of such a cell is that of two separate faces with the oxide between them, and not of a bonded gate stack. About half of the carbon was free CO₂. The blank's layer has as many cations as this one. What HSE06 adds to the blank is taken from a blank with eight. No cell was tested for whether bonds still join the silica to the hafnia.", "check_against_measurements": "At this dose the method failed its check. With La, Al and Y, mean shifts from the blank were 0.165 V off, where predicting no shift gives 0.166, though the three came out in the measured order. From the stack with no layer, which wasn't the check's zero, they were 0.05 V off. The measured values were interpolated or scaled from other doses, and the other elements and quantities are unchecked at this one. No measured shift was compared for C.", "limits": "There is no silicon channel, gate metal or fixed charge, and the layer was put at the interface by hand. The potentials have no explicit long-range electrostatics. PET-MAD's energies favour large dipoles more than r²SCAN's do, so it probably exaggerates differences between layers. The slab's free faces can set its gap. The melt's height is fixed by an assumed volume for each oxide, which the added thickness mostly repeats.", "note": "This is one small glass. Its step scatters from glass to glass by 0.6 to 1.2 V, depending on the layer, so only the mean of many is a prediction. A state's shares are as the DFT code divides it among the atoms, and another division would give other shares.", "zero_of_the_shifts": "The blank only adds HfO₂ to HfO₂, which should shift nothing, yet its vacuum step lies 0.21 ± 0.05 V from that of the stack with no layer, for an unknown cause. So the zero of these shifts is unsure by about that much, and those from the blank were mostly more negative than the measured ones.", "r2SCAN": {"vacuum_step_hafnia_less_silica_eV": -1.512, "slab_gap_eV": 4.27, "highest_filled_state_shares": {"Si": 0.0, "O": 0.94, "Hf": 0.05, "C": 0.0}, "lowest_empty_state_shares": {"Si": 0.0, "O": 0.41, "Hf": 0.59, "C": 0.0}, "threshold_shift_V": 0.191, "largest_force_left_eV_per_angstrom": 0.081, "dopants": {"C": {"effective_coordination_number": 2.41, "oxygen_bond_angstrom": 1.216, "share_of_its_oxygens_on_Si": 0.0, "share_of_its_oxygens_on_Hf": 0.6}}, "Si_O_Si_bridges": 47, "oxygens_on_one_Si": 2, "O_O_bonds": 0}, "structure_from_the_learned_potentials": {"cell_angstrom": [10.5, 10.5, 28.0], "elements": "Si Si O O O O Si Si O Si Si Si O O Si O O O O O Si Si Si O Si Si O O Si Si O Si O O O O O Si Si O O O O O O O O O O O Si O Si O O O Si O O O Si O O O O O O O O Si Si O O O O O Hf Hf Hf O O O Hf O O O O O Hf O Hf O Hf O O O O Hf O O Hf O Hf Hf Hf O O Hf Hf O Hf O O O O O Hf O O O O O Hf Hf Hf O Hf O Hf O O O O O O Hf O O O O O Hf O Hf O O O O O O C O C C C O", "tags": "111011101000100000101010100111110001000011100110010010100101111001100101112111111212122221212121122212221112112222121112212121122211112222221121111111111111", "positions_angstrom": [[1.58, 0.283, 12.028], [8.108, 1.042, 8.989], [1.854, 5.708, 9.32], [2.651, 1.291, 7.002], [9.737, 8.252, 14.603], [8.872, 8.832, 11.804], [3.492, 8.432, 12.354], [8.625, 1.405, 5.892], [6.988, 6.897, 12.102], [2.862, 2.906, 6.932], [1.826, 6.92, 8.285], [10.411, 3.842, 5.842], [3.082, 6.847, 12.452], [6.499, 3.457, 7.166], [7.624, 4.631, 7.21], [4.256, 3.054, 6.011], [7.015, 5.874, 6.386], [8.949, 10.359, 5.47], [2.354, 9.553, 12.79], [7.37, 8.236, 5.344], [9.048, 10.442, 11.705], [3.783, 0.12, 7.039], [2.692, 4.396, 9.721], [3.461, 9.398, 6.008], [8.27, 7.457, 11.267], [7.291, 8.768, 8.55], [8.755, 1.414, 7.535], [8.033, 4.708, 13.032], [9.373, 4.722, 12.054], [7.687, 3.863, 9.971], [7.905, 0.631, 12.59], [3.732, 5.368, 12.3], [2.096, 7.242, 5.139], [6.136, 8.044, 7.66], [7.091, 1.838, 5.406], [2.763, 4.251, 12.969], [9.135, 4.276, 6.755], [0.604, 6.722, 5.626], [6.324, 7.329, 6.196], [3.176, 3.6, 8.391], [1.94, 1.787, 12.586], [0.2, 4.047, 12.689], [7.318, 2.354, 9.526], [7.843, 4.937, 8.773], [9.776, 2.42, 5.26], [7.655, 7.839, 9.813], [1.688, 8.342, 9.083], [1.421, 3.504, 6.425], [3.222, 7.095, 7.462], [9.078, 3.762, 10.778], [3.409, 7.758, 5.984], [8.639, 8.682, 7.591], [6.676, 5.317, 12.324], [4.869, 7.239, 5.475], [4.76, 8.65, 13.302], [10.0, 7.893, 5.361], [8.78, 8.806, 5.942], [1.967, 0.098, 10.446], [7.026, 10.352, 8.798], [6.544, 4.451, 10.951], [1.614, 3.352, 12.243], [5.21, 5.262, 13.008], [1.737, 3.451, 10.622], [5.224, 0.85, 6.815], [3.758, 9.966, 8.5], [9.406, 6.265, 11.436], [3.868, 4.935, 10.719], [0.204, 5.249, 5.006], [0.657, 6.54, 7.244], [2.784, 9.412, 9.671], [5.748, 2.313, 6.294], [9.097, 0.502, 10.157], [0.011, 0.202, 12.313], [6.489, 2.564, 19.414], [8.006, 2.524, 22.989], [10.264, 5.235, 15.155], [7.591, 7.697, 18.412], [2.513, 6.262, 16.87], [4.644, 8.115, 18.912], [4.556, 1.738, 10.442], [6.773, 9.581, 14.966], [2.756, 6.029, 22.983], [9.958, 0.464, 18.876], [10.448, 2.527, 22.932], [0.794, 7.365, 16.908], [8.008, 6.023, 22.984], [2.749, 9.528, 22.986], [10.401, 7.78, 20.975], [9.152, 7.776, 22.562], [5.814, 7.98, 17.259], [6.566, 9.524, 21.462], [4.067, 2.236, 18.665], [9.153, 0.773, 22.564], [2.919, 7.467, 18.415], [7.679, 4.271, 21.172], [9.152, 2.364, 18.69], [3.746, 6.992, 15.557], [3.9, 0.775, 22.562], [5.152, 0.774, 20.977], [7.681, 0.772, 21.176], [5.58, 0.818, 18.863], [5.152, 7.773, 20.975], [3.9, 7.777, 22.559], [3.902, 4.276, 22.563], [0.042, 4.077, 18.814], [6.434, 9.376, 19.376], [1.029, 5.837, 19.355], [1.316, 6.029, 21.456], [6.842, 0.865, 14.254], [3.144, 1.418, 16.335], [6.566, 6.023, 21.461], [7.68, 7.775, 21.174], [5.152, 4.274, 20.979], [10.403, 0.775, 20.976], [9.107, 9.146, 18.523], [10.449, 6.028, 22.929], [5.109, 4.134, 18.733], [7.906, 2.116, 15.26], [3.914, 10.06, 18.647], [2.43, 7.779, 21.168], [2.431, 0.778, 21.17], [3.928, 9.952, 15.796], [6.565, 2.521, 21.462], [7.726, 2.682, 17.147], [1.313, 9.529, 21.456], [5.581, 2.023, 12.496], [0.303, 7.694, 18.725], [10.444, 9.529, 22.931], [1.316, 2.527, 21.458], [2.755, 2.528, 22.988], [8.284, 7.451, 16.22], [6.746, 0.946, 17.328], [3.61, 4.907, 17.832], [9.096, 6.494, 18.69], [5.191, 9.524, 22.929], [9.153, 4.272, 22.559], [5.197, 2.524, 22.936], [5.198, 6.028, 22.935], [8.001, 9.524, 22.994], [2.431, 4.277, 21.172], [6.198, 6.311, 19.279], [2.443, 0.991, 18.263], [10.402, 4.273, 20.973], [5.101, 8.44, 15.254], [1.128, 9.681, 19.348], [1.015, 4.575, 16.923], [9.386, 4.189, 16.973], [3.764, 8.714, 10.768], [1.281, 2.526, 19.296], [4.825, 1.288, 14.881], [10.363, 4.706, 16.222], [6.367, 4.061, 17.246], [5.079, 1.875, 11.455], [9.051, 7.845, 15.42], [3.981, 0.746, 15.654], [0.649, 0.774, 17.405]]}, "structure_after_r2SCAN": {"cell_angstrom": [10.5, 10.5, 28.0], "elements": "Si Si O O O O Si Si O Si Si Si O O Si O O O O O Si Si Si O Si Si O O Si Si O Si O O O O O Si Si O O O O O O O O O O O Si O Si O O O Si O O O Si O O O O O O O O Si Si O O O O O Hf Hf Hf O O O Hf O O O O O Hf O Hf O Hf O O O O Hf O O Hf O Hf Hf Hf O O Hf Hf O Hf O O O O O Hf O O O O O Hf Hf Hf O Hf O Hf O O O O O O Hf O O O O O Hf O Hf O O O O O O C O C C C O", "tags": "111011101000100000101010100111110001000011100110010010100101111001100101112111111212122221212121122212221112112222121112212121122211112222221121111111111111", "positions_angstrom": [[1.633, 0.278, 12.028], [8.118, 1.036, 8.989], [1.858, 5.708, 9.319], [2.651, 1.291, 7.002], [9.898, 8.678, 14.545], [8.737, 8.9, 11.856], [3.582, 8.463, 12.352], [8.625, 1.405, 5.892], [6.959, 6.891, 12.091], [2.862, 2.906, 6.932], [1.826, 6.92, 8.285], [10.411, 3.842, 5.842], [3.186, 6.878, 12.502], [6.499, 3.457, 7.166], [7.624, 4.631, 7.21], [4.256, 3.054, 6.011], [7.015, 5.874, 6.386], [8.949, 10.359, 5.47], [2.439, 9.576, 12.79], [7.37, 8.236, 5.344], [9.082, 10.479, 11.697], [3.783, 0.12, 7.039], [2.702, 4.401, 9.723], [3.461, 9.398, 6.008], [8.242, 7.493, 11.286], [7.291, 8.768, 8.55], [8.755, 1.414, 7.535], [8.045, 4.72, 13.027], [9.392, 4.766, 12.06], [7.708, 3.869, 9.972], [8.043, 0.83, 12.574], [3.76, 5.375, 12.306], [2.096, 7.242, 5.139], [6.136, 8.044, 7.66], [7.091, 1.838, 5.406], [2.769, 4.269, 12.961], [9.135, 4.276, 6.755], [0.604, 6.722, 5.626], [6.324, 7.329, 6.196], [3.176, 3.6, 8.391], [1.931, 1.796, 12.589], [0.209, 4.064, 12.687], [7.349, 2.353, 9.542], [7.843, 4.937, 8.773], [9.776, 2.42, 5.26], [7.665, 7.844, 9.812], [1.687, 8.343, 9.083], [1.421, 3.504, 6.425], [3.222, 7.095, 7.462], [9.104, 3.819, 10.772], [3.409, 7.758, 5.984], [8.639, 8.682, 7.591], [6.681, 5.309, 12.319], [4.869, 7.239, 5.475], [4.888, 8.771, 13.23], [10.0, 7.893, 5.361], [8.78, 8.806, 5.942], [2.013, 0.105, 10.447], [7.026, 10.352, 8.798], [6.556, 4.446, 10.945], [1.62, 3.363, 12.246], [5.229, 5.207, 13.014], [1.751, 3.459, 10.627], [5.224, 0.85, 6.815], [3.758, 9.966, 8.5], [9.405, 6.328, 11.48], [3.875, 4.952, 10.719], [0.204, 5.249, 5.006], [0.657, 6.54, 7.244], [2.796, 9.402, 9.67], [5.748, 2.313, 6.294], [9.129, 0.487, 10.133], [0.067, 0.117, 12.28], [6.714, 3.02, 19.333], [8.234, 2.997, 22.905], [10.518, 5.574, 15.022], [7.806, 8.142, 18.357], [2.652, 6.716, 16.876], [4.818, 8.539, 18.822], [4.552, 1.787, 10.47], [6.918, 9.908, 14.931], [2.984, 6.502, 22.898], [10.145, 0.942, 18.793], [10.676, 3.0, 22.847], [0.896, 7.767, 16.819], [8.236, 6.496, 22.9], [2.978, 10.001, 22.902], [10.63, 8.253, 20.891], [9.381, 8.249, 22.477], [5.982, 8.36, 17.193], [6.794, 9.997, 21.377], [4.281, 2.7, 18.554], [9.382, 1.246, 22.479], [3.009, 8.089, 18.309], [7.907, 4.744, 21.088], [9.373, 2.855, 18.62], [3.879, 7.338, 15.528], [4.128, 1.248, 22.478], [5.38, 1.247, 20.893], [7.909, 1.245, 21.091], [5.797, 1.27, 18.779], [5.381, 8.246, 20.89], [4.128, 8.25, 22.474], [4.13, 4.749, 22.479], [0.245, 4.552, 18.735], [6.628, 9.818, 19.291], [1.269, 6.312, 19.249], [1.544, 6.502, 21.371], [7.033, 1.192, 14.236], [3.328, 1.727, 16.278], [6.794, 6.496, 21.376], [7.908, 8.248, 21.089], [5.38, 4.747, 20.894], [10.632, 1.248, 20.892], [9.327, 9.607, 18.45], [10.677, 6.501, 22.844], [5.338, 4.581, 18.665], [8.106, 2.482, 15.2], [4.142, 10.512, 18.563], [2.658, 8.252, 21.083], [2.659, 1.251, 21.086], [4.078, 10.262, 15.668], [6.793, 2.994, 21.378], [7.945, 3.134, 17.056], [1.542, 10.002, 21.372], [5.704, 2.135, 12.451], [0.53, 8.184, 18.643], [10.672, 10.002, 22.847], [1.545, 3.0, 21.374], [2.983, 3.001, 22.903], [8.492, 7.812, 16.176], [7.076, 1.345, 17.326], [3.852, 5.546, 17.959], [9.311, 6.959, 18.674], [5.419, 9.997, 22.845], [9.381, 4.745, 22.475], [5.425, 2.997, 22.851], [5.427, 6.501, 22.85], [8.23, 9.997, 22.91], [2.659, 4.75, 21.088], [6.446, 6.753, 19.221], [2.637, 1.424, 18.212], [10.631, 4.746, 20.889], [5.269, 8.739, 15.184], [1.35, 10.204, 19.261], [1.239, 4.986, 16.844], [9.594, 4.653, 16.876], [3.784, 8.691, 10.746], [1.502, 3.017, 19.221], [5.048, 1.621, 14.882], [10.595, 5.103, 16.117], [6.54, 4.471, 17.126], [5.139, 1.958, 11.445], [9.24, 8.247, 15.375], [4.162, 1.055, 15.595], [0.839, 1.27, 17.338]]}, "run_times": ["melt and quench of 2 cells with the learned potential PET-MAD, 64 runs (156 atoms): 2,138 to 4,787 s each on 4 vCPUs (AMD EPYC, Intel Xeon).", "r²SCAN relaxation, 121 runs (156 atoms): 128 to 679 s each on 16 vCPUs (AMD EPYC, Intel Xeon).", "HSE06 single point, 3 runs (156 atoms): 426 to 552 s each on 16 vCPUs (AMD EPYC)."]}